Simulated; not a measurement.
{"material": "amorphous B₀.₉Mg₀.₁O₁.₄₅ on GaN", "family": "amorphous insulators on GaN and silicon carbide", "design": {"channel": "GaN", "host": "B", "guest": "Mg", "share": 0.1, "nitrogen": 0}, "what": "one periodic stack of amorphous B₀.₉Mg₀.₁O₁.₄₅ and GaN(0001), with two interfaces", "formula": "Ga120Mg6B52H18N120O93", "method": "Quenched from the melt with the learned potential PET-MAD, and partly relaxed in r²SCAN with the channel's inner planes held. The barriers use this stack's line-up, HSE06 edges for the channel, and dielectric-dependent PBE0 edges for the vibrating glass. The channel is two mirrored halves, whose backs are capped with hydrogen and face each other across a gap.", "check_against_measurements": {"summary": "Barriers for holes were compared with 18 photoemission values from three groups, mostly of simple oxides on GaN. A change of insulator within one group's values was 0.63 eV off, against 1.03 eV for predicting no change, but among the metal oxides alone it was hardly better than predicting no change. Barriers for electrons failed the same check (1.6 eV off, no better than no change), and oxynitrides, the interface's own dipole and the other properties are unchecked.", "properties": {"barrier for holes": {"bar": "missed, with an error in a change of 0.63 eV, where 0.5 was allowed and predicting no change gives 1.03", "least_change_taken_as_resolved": "0.65 eV"}}, "failed": {"barrier for electrons": "an error in a change of 1.63 eV, against a bar of 0.50 and 1.60 for predicting no change"}}, "known_limit": "Against 12 measured cases on GaN and SiC, ten of this method's conduction edges were within about 0.8 eV, as often high as low. MgO's was about 3 eV too low, and that of an oxide of Al and Ti 1.5 eV too high. So a change in the barrier for electrons between insulators was no better than predicting none.", "caveats": ["By our own rule, a cell is partly crystallised if its cations' strongest Bragg peak is over half a perfect crystal's. Glassy ones have 0.15 to 0.4 of it, and some lie between.", "The hybrid's gaps of these glasses can miss those of real films by about 2 eV either way. Silica's is 9.9 eV against a measured 8.9 (Afanas'ev and Stesmans, 2000), and MgO's barriers on GaN are 2.3 eV for holes and 0.1 for electrons, against a measured 1.2 and 2.8 (Supardan and colleagues, 2019)."], "quench_ps": 13.8, "partly_crystallised": false, "strongest_bragg_peak_of_the_cations": 0.203, "barriers_ev": {"electrons": 3.78, "holes": 2.612}, "r2scan_gap_at_one_k_point_ev": 1.077, "largest_force_left_ev_angstrom": 0.055, "structure_from_learned_potential": {"lattice_angstrom": [[9.567, 5.524, 0.0], [-9.567, 5.524, 0.0], [0.0, 0.0, 49.601]], "sites_fractional": [["Ga", 0.0004, 0.4949, 0.5663], ["Ga", 0.1662, 0.8324, 0.5661], ["Ga", 0.9935, 0.9954, 0.5672], ["Ga", 0.1684, 0.3283, 0.5653], ["Ga", 0.3403, 0.6662, 0.5624], ["Ga", 0.33, 0.1655, 0.5658], ["Ga", 0.5045, 0.5051, 0.5638], ["Ga", 0.6737, 0.8388, 0.5657], ["Ga", 0.4986, 0.9924, 0.5654], ["Ga", 0.6658, 0.3294, 0.5655], ["Ga", 0.8293, 0.6626, 0.5664], ["Ga", 0.838, 0.1706, 0.5651], ["N", 0.1696, 0.6652, 0.5538], ["N", 0.3339, 0.0002, 0.5534], ["N", 0.1615, 0.1587, 0.5526], ["N", 0.3351, 0.4978, 0.5521], ["N", 0.505, 0.8321, 0.5513], ["N", 0.5003, 0.3348, 0.5533], ["N", 0.6689, 0.6698, 0.5519], ["N", 0.8351, 0.0044, 0.5518], ["N", 0.6636, 0.1622, 0.5531], ["N", 0.8329, 0.4968, 0.5533], ["N", 0.9969, 0.8291, 0.5536], ["N", 0.0074, 0.3348, 0.5518], ["Ga", 0.1662, 0.6663, 0.5136], ["Ga", 0.3333, 0.0001, 0.5137], ["Ga", 0.165, 0.1648, 0.5135], ["Ga", 0.3332, 0.4991, 0.5127], ["Ga", 0.5019, 0.834, 0.5126], ["Ga", 0.5001, 0.3332, 0.5135], ["Ga", 0.6676, 0.6679, 0.513], ["Ga", 0.8341, 0.0009, 0.5133], ["Ga", 0.6664, 0.1658, 0.5136], ["Ga", 0.8334, 0.4999, 0.5138], ["Ga", 0.9991, 0.8332, 0.514], ["Ga", 0.0011, 0.3335, 0.5131], ["N", 0.0, 0.5, 0.5004], ["N", 0.1667, 0.8333, 0.5004], ["N", 0.0, 0.0, 0.5004], ["N", 0.1667, 0.3333, 0.5004], ["N", 0.3333, 0.6667, 0.5004], ["N", 0.3333, 0.1667, 0.5004], ["N", 0.5, 0.5, 0.5004], ["N", 0.6667, 0.8333, 0.5004], ["N", 0.5, 0.0, 0.5004], ["N", 0.6667, 0.3333, 0.5004], ["N", 0.8333, 0.6667, 0.5004], ["N", 0.8333, 0.1667, 0.5004], ["Ga", 0.0, 0.5, 0.4609], ["Ga", 0.1667, 0.8333, 0.4609], ["Ga", 0.0, 0.0, 0.4609], ["Ga", 0.1667, 0.3333, 0.4609], ["Ga", 0.3333, 0.6667, 0.4609], ["Ga", 0.3333, 0.1667, 0.4609], ["Ga", 0.5, 0.5, 0.4609], ["Ga", 0.6667, 0.8333, 0.4609], ["Ga", 0.5, 0.0, 0.4609], ["Ga", 0.6667, 0.3333, 0.4609], ["Ga", 0.8333, 0.6667, 0.4609], ["Ga", 0.8333, 0.1667, 0.4609], ["N", 0.1667, 0.6667, 0.448], ["N", 0.3333, 1.0, 0.448], ["N", 0.1667, 0.1667, 0.448], ["N", 0.3333, 0.5, 0.448], ["N", 0.5, 0.8333, 0.448], ["N", 0.5, 0.3333, 0.448], ["N", 0.6667, 0.6667, 0.448], ["N", 0.8333, 1.0, 0.448], ["N", 0.6667, 0.1667, 0.448], ["N", 0.8333, 0.5, 0.448], ["N", 0.0, 0.8333, 0.448], ["N", 1.0, 0.3333, 0.448], ["Ga", 0.1667, 0.6667, 0.4086], ["Ga", 0.3333, 1.0, 0.4086], ["Ga", 0.1667, 0.1667, 0.4086], ["Ga", 0.3333, 0.5, 0.4086], ["Ga", 0.5, 0.8333, 0.4086], ["Ga", 0.5, 0.3333, 0.4086], ["Ga", 0.6667, 0.6667, 0.4086], ["Ga", 0.8333, 1.0, 0.4086], ["Ga", 0.6667, 0.1667, 0.4086], ["Ga", 0.8333, 0.5, 0.4086], ["Ga", 0.0, 0.8333, 0.4086], ["Ga", 1.0, 0.3333, 0.4086], ["N", 0.0, 0.5, 0.3957], ["N", 0.1667, 0.8333, 0.3957], ["N", 0.0, 0.0, 0.3957], ["N", 0.1667, 0.3333, 0.3957], ["N", 0.3333, 0.6667, 0.3957], ["N", 0.3333, 0.1667, 0.3957], ["N", 0.5, 0.5, 0.3957], ["N", 0.6667, 0.8333, 0.3957], ["N", 0.5, 0.0, 0.3957], ["N", 0.6667, 0.3333, 0.3957], ["N", 0.8333, 0.6667, 0.3957], ["N", 0.8333, 0.1667, 0.3957], ["Ga", 0.0, 0.5, 0.3562], ["Ga", 0.1667, 0.8333, 0.3562], ["Ga", 0.0, 0.0, 0.3562], ["Ga", 0.1667, 0.3333, 0.3562], ["Ga", 0.3333, 0.6667, 0.3562], ["Ga", 0.3333, 0.1667, 0.3562], ["Ga", 0.5, 0.5, 0.3562], ["Ga", 0.6667, 0.8333, 0.3562], ["Ga", 0.5, 0.0, 0.3562], ["Ga", 0.6667, 0.3333, 0.3562], ["Ga", 0.8333, 0.6667, 0.3562], ["Ga", 0.8333, 0.1667, 0.3562], ["N", 0.1667, 0.6667, 0.3433], ["N", 0.3333, 1.0, 0.3433], ["N", 0.1667, 0.1667, 0.3433], ["N", 0.3333, 0.5, 0.3433], ["N", 0.5, 0.8333, 0.3433], ["N", 0.5, 0.3333, 0.3433], ["N", 0.6667, 0.6667, 0.3433], ["N", 0.8333, 1.0, 0.3433], ["N", 0.6667, 0.1667, 0.3433], ["N", 0.8333, 0.5, 0.3433], ["N", 0.0, 0.8333, 0.3433], ["N", 1.0, 0.3333, 0.3433], ["H", 0.3333, 1.0, 0.3228], ["H", 0.1667, 0.1667, 0.3228], ["H", 0.3333, 0.5, 0.3228], ["H", 0.5, 0.8333, 0.3228], ["H", 0.6667, 0.6667, 0.3228], ["H", 0.6667, 0.1667, 0.3228], ["H", 0.8333, 0.5, 0.3228], ["H", 0.0, 0.8333, 0.3228], ["H", 1.0, 0.3333, 0.3228], ["Ga", 0.0013, 0.4957, 1.0], ["Ga", 0.1595, 0.8249, 0.9987], ["Ga", 0.9976, 0.9987, 0.0056], ["Ga", 0.1661, 0.3314, 0.9996], ["Ga", 0.3324, 0.6618, 0.0004], ["Ga", 0.333, 0.1665, 0.9996], ["Ga", 0.5008, 0.4915, 0.9996], ["Ga", 0.6598, 0.8276, 0.9986], ["Ga", 0.4991, 0.997, 0.0026], ["Ga", 0.6613, 0.3256, 0.0024], ["Ga", 0.8322, 0.6623, 0.0002], ["Ga", 0.8358, 0.1756, 0.9995], ["N", 0.1661, 0.6638, 0.0128], ["N", 0.3267, 0.9946, 0.0115], ["N", 0.1646, 0.1635, 0.0131], ["N", 0.3352, 0.4943, 0.0124], ["N", 0.4983, 0.8271, 0.0139], ["N", 0.4976, 0.3291, 0.015], ["N", 0.6656, 0.6641, 0.012], ["N", 0.8287, 0.9996, 0.0105], ["N", 0.6653, 0.1623, 0.0146], ["N", 0.831, 0.4956, 0.0128], ["N", 0.9964, 0.8312, 0.0135], ["N", 0.0028, 0.3325, 0.0143], ["Ga", 0.1667, 0.6661, 0.052], ["Ga", 0.332, 0.9995, 0.0517], ["Ga", 0.1682, 0.1682, 0.0528], ["Ga", 0.3339, 0.4991, 0.0519], ["Ga", 0.4996, 0.8317, 0.0526], ["Ga", 0.4998, 0.3333, 0.0531], ["Ga", 0.6662, 0.6659, 0.0517], ["Ga", 0.8309, 0.0002, 0.0521], ["Ga", 0.6668, 0.1665, 0.0531], ["Ga", 0.8332, 0.4991, 0.0522], ["Ga", 0.9999, 0.8319, 0.053], ["Ga", 0.0006, 0.3336, 0.0526], ["N", 0.0, 0.5, 0.0653], ["N", 0.1667, 0.8333, 0.0653], ["N", 0.0, 0.0, 0.0653], ["N", 0.1667, 0.3333, 0.0653], ["N", 0.3333, 0.6667, 0.0653], ["N", 0.3333, 0.1667, 0.0653], ["N", 0.5, 0.5, 0.0653], ["N", 0.6667, 0.8333, 0.0653], ["N", 0.5, 0.0, 0.0653], ["N", 0.6667, 0.3333, 0.0653], ["N", 0.8333, 0.6667, 0.0653], ["N", 0.8333, 0.1667, 0.0653], ["Ga", 0.0, 0.5, 0.1047], ["Ga", 0.1667, 0.8333, 0.1047], ["Ga", 0.0, 0.0, 0.1047], ["Ga", 0.1667, 0.3333, 0.1047], ["Ga", 0.3333, 0.6667, 0.1047], ["Ga", 0.3333, 0.1667, 0.1047], ["Ga", 0.5, 0.5, 0.1047], ["Ga", 0.6667, 0.8333, 0.1047], ["Ga", 0.5, 0.0, 0.1047], ["Ga", 0.6667, 0.3333, 0.1047], ["Ga", 0.8333, 0.6667, 0.1047], ["Ga", 0.8333, 0.1667, 0.1047], ["N", 0.1667, 0.6667, 0.1176], ["N", 0.3333, 1.0, 0.1176], ["N", 0.1667, 0.1667, 0.1176], ["N", 0.3333, 0.5, 0.1176], ["N", 0.5, 0.8333, 0.1176], ["N", 0.5, 0.3333, 0.1176], ["N", 0.6667, 0.6667, 0.1176], ["N", 0.8333, 1.0, 0.1176], ["N", 0.6667, 0.1667, 0.1176], ["N", 0.8333, 0.5, 0.1176], ["N", 0.0, 0.8333, 0.1176], ["N", 1.0, 0.3333, 0.1176], ["Ga", 0.1667, 0.6667, 0.1571], ["Ga", 0.3333, 1.0, 0.1571], ["Ga", 0.1667, 0.1667, 0.1571], ["Ga", 0.3333, 0.5, 0.1571], ["Ga", 0.5, 0.8333, 0.1571], ["Ga", 0.5, 0.3333, 0.1571], ["Ga", 0.6667, 0.6667, 0.1571], ["Ga", 0.8333, 1.0, 0.1571], ["Ga", 0.6667, 0.1667, 0.1571], ["Ga", 0.8333, 0.5, 0.1571], ["Ga", 0.0, 0.8333, 0.1571], ["Ga", 1.0, 0.3333, 0.1571], ["N", 0.0, 0.5, 0.17], ["N", 0.1667, 0.8333, 0.17], ["N", 0.0, 0.0, 0.17], ["N", 0.1667, 0.3333, 0.17], ["N", 0.3333, 0.6667, 0.17], ["N", 0.3333, 0.1667, 0.17], ["N", 0.5, 0.5, 0.17], ["N", 0.6667, 0.8333, 0.17], ["N", 0.5, 0.0, 0.17], ["N", 0.6667, 0.3333, 0.17], ["N", 0.8333, 0.6667, 0.17], ["N", 0.8333, 0.1667, 0.17], ["Ga", 0.0, 0.5, 0.2094], ["Ga", 0.1667, 0.8333, 0.2094], ["Ga", 0.0, 0.0, 0.2094], ["Ga", 0.1667, 0.3333, 0.2094], ["Ga", 0.3333, 0.6667, 0.2094], ["Ga", 0.3333, 0.1667, 0.2094], ["Ga", 0.5, 0.5, 0.2094], ["Ga", 0.6667, 0.8333, 0.2094], ["Ga", 0.5, 0.0, 0.2094], ["Ga", 0.6667, 0.3333, 0.2094], ["Ga", 0.8333, 0.6667, 0.2094], ["Ga", 0.8333, 0.1667, 0.2094], ["N", 0.1667, 0.6667, 0.2223], ["N", 0.3333, 1.0, 0.2223], ["N", 0.1667, 0.1667, 0.2223], ["N", 0.3333, 0.5, 0.2223], ["N", 0.5, 0.8333, 0.2223], ["N", 0.5, 0.3333, 0.2223], ["N", 0.6667, 0.6667, 0.2223], ["N", 0.8333, 1.0, 0.2223], ["N", 0.6667, 0.1667, 0.2223], ["N", 0.8333, 0.5, 0.2223], ["N", 0.0, 0.8333, 0.2223], ["N", 1.0, 0.3333, 0.2223], ["H", 0.3333, 1.0, 0.2429], ["H", 0.1667, 0.1667, 0.2429], ["H", 0.3333, 0.5, 0.2429], ["H", 0.5, 0.8333, 0.2429], ["H", 0.6667, 0.6667, 0.2429], ["H", 0.6667, 0.1667, 0.2429], ["H", 0.8333, 0.5, 0.2429], ["H", 0.0, 0.8333, 0.2429], ["H", 1.0, 0.3333, 0.2429], ["O", 0.9794, 0.9726, 0.873], ["O", 0.8039, 0.1163, 0.7656], ["B", 0.9035, 0.5973, 0.8585], ["B", 0.4308, 0.5924, 0.6158], ["B", 0.1481, 0.1736, 0.7359], ["O", 0.906, 0.5037, 0.667], ["O", 0.8182, 0.9404, 0.643], ["B", 0.3887, 0.8056, 0.6121], ["O", 0.7175, 0.6911, 0.8612], ["B", 0.2169, 0.7026, 0.726], ["B", 0.4172, 0.9272, 0.8432], ["O", 0.9321, 0.0912, 0.8376], ["Mg", 0.0561, 0.8714, 0.848], ["O", 0.9831, 0.4653, 0.6023], ["B", 0.9921, 0.1715, 0.9077], ["O", 0.4825, 0.6723, 0.9286], ["O", 0.2102, 0.6047, 0.8048], ["O", 0.533, 0.4647, 0.9629], ["O", 0.8918, 0.6751, 0.7876], ["B", 0.1447, 0.3528, 0.9399], ["O", 0.8612, 0.9376, 0.7579], ["B", 0.0889, 0.2579, 0.7802], ["B", 0.7561, 0.1998, 0.7771], ["B", 0.9167, 0.3336, 0.6136], ["O", 0.8488, 0.6676, 0.9627], ["O", 0.8803, 0.5505, 0.7478], ["B", 0.646, 0.5834, 0.8431], ["O", 0.4998, 0.0497, 0.8308], ["B", 0.8372, 0.6377, 0.812], ["O", 0.1109, 0.3667, 0.7952], ["O", 0.5244, 0.5561, 0.6032], ["O", 0.9768, 0.4746, 0.9638], ["O", 0.8139, 0.4646, 0.8639], ["B", 0.2995, 0.3739, 0.7052], ["O", 0.5254, 0.2975, 0.9269], ["O", 0.1418, 0.8192, 0.6021], ["O", 0.331, 0.7991, 0.8327], ["Mg", 0.8638, 0.6309, 0.6471], ["O", 0.3805, 0.4783, 0.7226], ["O", 0.7755, 0.3667, 0.9362], ["O", 0.2219, 0.3409, 0.6008], ["B", 0.6045, 0.4218, 0.6944], ["O", 0.3269, 0.6409, 0.9643], ["B", 0.9695, 0.9191, 0.7479], ["Mg", 0.3585, 0.1751, 0.6641], ["O", 0.7237, 0.5173, 0.7007], ["O", 0.6407, 0.3079, 0.6028], ["B", 0.8737, 0.0512, 0.7702], ["O", 0.394, 0.0877, 0.901], ["O", 0.9846, 0.702, 0.8771], ["B", 0.8752, 0.9188, 0.6651], ["O", 0.088, 0.772, 0.6475], ["O", 0.7025, 0.8584, 0.602], ["B", 0.2831, 0.2749, 0.6129], ["O", 0.2869, 0.7682, 0.6307], ["O", 0.0416, 0.2941, 0.92], ["B", 0.5735, 0.0104, 0.9445], ["B", 0.1236, 0.4965, 0.7881], ["B", 0.9326, 0.3006, 0.7096], ["O", 0.5957, 0.9213, 0.9273], ["O", 0.9121, 0.3224, 0.6409], ["O", 0.51, 0.9622, 0.9676], ["O", 0.2199, 0.2357, 0.7131], ["O", 0.9235, 0.1488, 0.883], ["B", 0.3392, 0.004, 0.8779], ["Mg", 0.922, 0.5574, 0.7065], ["O", 0.1023, 0.7795, 0.9638], ["O", 0.2673, 0.4646, 0.9308], ["B", 0.9427, 0.07, 0.8643], ["O", 0.1834, 0.0097, 0.664], ["O", 0.5119, 0.1744, 0.6442], ["B", 0.9991, 0.7418, 0.9041], ["O", 0.6976, 0.2863, 0.8302], ["B", 0.6361, 0.266, 0.9399], ["B", 0.6921, 0.6671, 0.8889], ["B", 0.9334, 0.3994, 0.6635], ["O", 0.2778, 0.7939, 0.7481], ["B", 0.5066, 0.4331, 0.8779], ["B", 0.6159, 0.1568, 0.8188], ["B", 0.3132, 0.7402, 0.8071], ["O", 0.5244, 0.881, 0.7469], ["O", 0.8054, 0.3336, 0.7716], ["O", 0.4067, 0.8163, 0.7878], ["B", 0.3284, 0.4231, 0.6536], ["O", 0.6999, 0.5901, 0.8181], ["O", 0.3467, 0.2229, 0.9647], ["B", 0.3553, 0.5899, 0.9422], ["O", 0.4029, 0.6869, 0.6016], ["B", 0.7281, 0.3203, 0.8572], ["B", 0.3998, 0.8265, 0.7602], ["B", 0.8635, 0.3551, 0.9546], ["B", 0.5721, 0.8558, 0.7233], ["O", 0.6818, 0.229, 0.8768], ["B", 0.9135, 0.4379, 0.7549], ["O", 0.6541, 0.7971, 0.9611], ["O", 0.0542, 0.882, 0.9092], ["O", 0.6041, 0.1291, 0.9312], ["O", 0.323, 0.1882, 0.6023], ["O", 0.8204, 0.2242, 0.9653], ["B", 0.0102, 0.9691, 0.9006], ["O", 0.0259, 0.9572, 0.8169], ["O", 0.2374, 0.9844, 0.8623], ["Mg", 0.6743, 0.6275, 0.9405], ["O", 0.375, 0.548, 0.6402], ["O", 0.3185, 0.3071, 0.6406], ["O", 0.483, 0.3204, 0.6897], ["O", 0.1209, 0.2963, 0.9644], ["O", 0.0484, 0.5074, 0.7685], ["B", 0.8283, 0.9284, 0.6151], ["O", 0.2721, 0.6125, 0.722], ["O", 0.9707, 0.6551, 0.9248], ["O", 0.8742, 0.9728, 0.6897], ["B", 0.3906, 0.6079, 0.7195], ["O", 0.0899, 0.0324, 0.7392], ["O", 0.9481, 0.7882, 0.7455], ["B", 0.1758, 0.7896, 0.6261], ["O", 0.932, 0.6614, 0.8331], ["O", 0.9793, 0.35, 0.6846], ["O", 0.0159, 0.0684, 0.9176], ["O", 0.5197, 0.722, 0.7142], ["O", 0.7773, 0.6244, 0.6023], ["O", 0.854, 0.2079, 0.6005], ["O", 0.6478, 0.1263, 0.7945], ["O", 0.4158, 0.2986, 0.8852], ["O", 0.6773, 0.9672, 0.7104], ["B", 0.0808, 0.8854, 0.659], ["O", 0.92, 0.3878, 0.7276], ["B", 0.8155, 0.0358, 0.7039], ["B", 0.9845, 0.047, 0.8168], ["O", 0.5861, 0.2737, 0.9675], ["B", 0.9043, 0.6685, 0.7603], ["O", 0.9358, 0.8333, 0.6637], ["O", 0.7621, 0.753, 0.9087], ["O", 0.4593, 0.9301, 0.6007], ["O", 0.9871, 0.1182, 0.7908], ["Mg", 0.5898, 0.0595, 0.8944], ["B", 0.9786, 0.6997, 0.9515], ["B", 0.6588, 0.5848, 0.6174], ["O", 0.6599, 0.5681, 0.6433], ["O", 0.586, 0.5318, 0.8967], ["O", 0.2882, 0.4114, 0.6793], ["O", 0.5256, 0.4656, 0.8509], ["B", 0.5773, 0.7991, 0.9396], ["O", 0.8997, 0.1655, 0.7152], ["O", 0.4198, 0.9368, 0.8721], ["B", 0.5712, 0.2365, 0.623], ["B", 0.482, 0.3173, 0.9574], ["B", 0.4423, 0.2272, 0.9044], ["O", 0.1139, 0.6934, 0.712], ["O", 0.9571, 0.9809, 0.6035], ["O", 0.1437, 0.2605, 0.756]]}, "structure_after_r2scan": {"lattice_angstrom": [[9.567, 5.524, 0.0], [-9.567, 5.524, 0.0], [0.0, 0.0, 49.601]], "sites_fractional": [["Ga", 0.0009, 0.4962, 0.5666], ["Ga", 0.1661, 0.8338, 0.5657], ["Ga", 0.9944, 0.9974, 0.5669], ["Ga", 0.1686, 0.3302, 0.5653], ["Ga", 0.3404, 0.6684, 0.5624], ["Ga", 0.3302, 0.1677, 0.5661], ["Ga", 0.5047, 0.5071, 0.5637], ["Ga", 0.6746, 0.8408, 0.566], ["Ga", 0.4988, 0.9945, 0.5655], ["Ga", 0.665, 0.3307, 0.565], ["Ga", 0.8296, 0.6638, 0.5664], ["Ga", 0.8382, 0.1721, 0.5652], ["N", 0.1695, 0.6661, 0.5537], ["N", 0.3341, 0.0023, 0.5535], ["N", 0.1625, 0.1611, 0.5526], ["N", 0.3356, 0.5001, 0.5521], ["N", 0.5058, 0.834, 0.5515], ["N", 0.4998, 0.3365, 0.5532], ["N", 0.6694, 0.6716, 0.552], ["N", 0.8354, 0.0061, 0.5518], ["N", 0.6638, 0.1638, 0.553], ["N", 0.8332, 0.4982, 0.5533], ["N", 0.9968, 0.8305, 0.5534], ["N", 0.0075, 0.3363, 0.5518], ["Ga", 0.1661, 0.6662, 0.5137], ["Ga", 0.3335, 0.0006, 0.5138], ["Ga", 0.1652, 0.1652, 0.5136], ["Ga", 0.3332, 0.4993, 0.5128], ["Ga", 0.5021, 0.8343, 0.5128], ["Ga", 0.4998, 0.3335, 0.5135], ["Ga", 0.6678, 0.6683, 0.5131], ["Ga", 0.834, 0.0011, 0.5133], ["Ga", 0.6664, 0.1659, 0.5136], ["Ga", 0.8335, 0.5002, 0.5138], ["Ga", 0.9989, 0.8332, 0.514], ["Ga", 0.0011, 0.3337, 0.5133], ["N", 0.0, 0.5, 0.5004], ["N", 0.1667, 0.8333, 0.5004], ["N", 0.0, 0.0, 0.5004], ["N", 0.1667, 0.3333, 0.5004], ["N", 0.3333, 0.6667, 0.5004], ["N", 0.3333, 0.1667, 0.5004], ["N", 0.5, 0.5, 0.5004], ["N", 0.6667, 0.8333, 0.5004], ["N", 0.5, 0.0, 0.5004], ["N", 0.6667, 0.3333, 0.5004], ["N", 0.8333, 0.6667, 0.5004], ["N", 0.8333, 0.1667, 0.5004], ["Ga", 0.0, 0.5, 0.4609], ["Ga", 0.1667, 0.8333, 0.4609], ["Ga", 0.0, 0.0, 0.4609], ["Ga", 0.1667, 0.3333, 0.4609], ["Ga", 0.3333, 0.6667, 0.4609], ["Ga", 0.3333, 0.1667, 0.4609], ["Ga", 0.5, 0.5, 0.4609], ["Ga", 0.6667, 0.8333, 0.4609], ["Ga", 0.5, 0.0, 0.4609], ["Ga", 0.6667, 0.3333, 0.4609], ["Ga", 0.8333, 0.6667, 0.4609], ["Ga", 0.8333, 0.1667, 0.4609], ["N", 0.1667, 0.6667, 0.448], ["N", 0.3333, 1.0, 0.448], ["N", 0.1667, 0.1667, 0.448], ["N", 0.3333, 0.5, 0.448], ["N", 0.5, 0.8333, 0.448], ["N", 0.5, 0.3333, 0.448], ["N", 0.6667, 0.6667, 0.448], ["N", 0.8333, 1.0, 0.448], ["N", 0.6667, 0.1667, 0.448], ["N", 0.8333, 0.5, 0.448], ["N", 0.0, 0.8333, 0.448], ["N", 1.0, 0.3333, 0.448], ["Ga", 0.1667, 0.6667, 0.4086], ["Ga", 0.3333, 1.0, 0.4086], ["Ga", 0.1667, 0.1667, 0.4086], ["Ga", 0.3333, 0.5, 0.4086], ["Ga", 0.5, 0.8333, 0.4086], ["Ga", 0.5, 0.3333, 0.4086], ["Ga", 0.6667, 0.6667, 0.4086], ["Ga", 0.8333, 1.0, 0.4086], ["Ga", 0.6667, 0.1667, 0.4086], ["Ga", 0.8333, 0.5, 0.4086], ["Ga", 0.0, 0.8333, 0.4086], ["Ga", 1.0, 0.3333, 0.4086], ["N", 0.0, 0.5, 0.3957], ["N", 0.1667, 0.8333, 0.3957], ["N", 0.0, 0.0, 0.3957], ["N", 0.1667, 0.3333, 0.3957], ["N", 0.3333, 0.6667, 0.3957], ["N", 0.3333, 0.1667, 0.3957], ["N", 0.5, 0.5, 0.3957], ["N", 0.6667, 0.8333, 0.3957], ["N", 0.5, 0.0, 0.3957], ["N", 0.6667, 0.3333, 0.3957], ["N", 0.8333, 0.6667, 0.3957], ["N", 0.8333, 0.1667, 0.3957], ["Ga", 0.0, 0.5, 0.3562], ["Ga", 0.1667, 0.8333, 0.3562], ["Ga", 0.0, 0.0, 0.3562], ["Ga", 0.1667, 0.3333, 0.3562], ["Ga", 0.3333, 0.6667, 0.3562], ["Ga", 0.3333, 0.1667, 0.3562], ["Ga", 0.5, 0.5, 0.3562], ["Ga", 0.6667, 0.8333, 0.3562], ["Ga", 0.5, 0.0, 0.3562], ["Ga", 0.6667, 0.3333, 0.3562], ["Ga", 0.8333, 0.6667, 0.3562], ["Ga", 0.8333, 0.1667, 0.3562], ["N", 0.1667, 0.6667, 0.3433], ["N", 0.3333, 1.0, 0.3433], ["N", 0.1667, 0.1667, 0.3433], ["N", 0.3333, 0.5, 0.3433], ["N", 0.5, 0.8333, 0.3433], ["N", 0.5, 0.3333, 0.3433], ["N", 0.6667, 0.6667, 0.3433], ["N", 0.8333, 1.0, 0.3433], ["N", 0.6667, 0.1667, 0.3433], ["N", 0.8333, 0.5, 0.3433], ["N", 0.0, 0.8333, 0.3433], ["N", 1.0, 0.3333, 0.3433], ["H", 0.3333, 1.0, 0.3228], ["H", 0.1667, 0.1667, 0.3228], ["H", 0.3333, 0.5, 0.3228], ["H", 0.5, 0.8333, 0.3228], ["H", 0.6667, 0.6667, 0.3228], ["H", 0.6667, 0.1667, 0.3228], ["H", 0.8333, 0.5, 0.3228], ["H", 0.0, 0.8333, 0.3228], ["H", 1.0, 0.3333, 0.3228], ["Ga", 0.0022, 0.4987, 1.0], ["Ga", 0.161, 0.828, 0.9988], ["Ga", 0.9977, 0.0005, 0.0058], ["Ga", 0.1661, 0.3342, 0.9992], ["Ga", 0.3324, 0.6646, 0.0005], ["Ga", 0.334, 0.17, 0.9992], ["Ga", 0.5017, 0.4955, 0.9996], ["Ga", 0.6599, 0.8306, 0.9979], ["Ga", 0.5019, 0.9998, 0.002], ["Ga", 0.6617, 0.3286, 0.0025], ["Ga", 0.8336, 0.6653, 0.0003], ["Ga", 0.8355, 0.1787, 0.9992], ["N", 0.1662, 0.6664, 0.013], ["N", 0.3295, 0.9979, 0.011], ["N", 0.1655, 0.1664, 0.0127], ["N", 0.3356, 0.4973, 0.0122], ["N", 0.4988, 0.8296, 0.0138], ["N", 0.4979, 0.3321, 0.015], ["N", 0.667, 0.6676, 0.0119], ["N", 0.8289, 0.0023, 0.0103], ["N", 0.6666, 0.166, 0.0146], ["N", 0.8319, 0.4983, 0.0128], ["N", 0.9977, 0.8337, 0.0136], ["N", 0.0032, 0.3347, 0.0141], ["Ga", 0.1666, 0.6663, 0.0521], ["Ga", 0.3326, 0.9999, 0.0515], ["Ga", 0.1685, 0.1688, 0.0526], ["Ga", 0.3339, 0.4995, 0.0518], ["Ga", 0.4998, 0.8321, 0.0525], ["Ga", 0.4998, 0.3337, 0.0531], ["Ga", 0.6662, 0.6665, 0.0516], ["Ga", 0.8304, 0.0004, 0.052], ["Ga", 0.6669, 0.1669, 0.0531], ["Ga", 0.8333, 0.4995, 0.0522], ["Ga", 0.9999, 0.832, 0.0531], ["Ga", 0.0006, 0.3338, 0.0525], ["N", 0.0, 0.5, 0.0653], ["N", 0.1667, 0.8333, 0.0653], ["N", 0.0, 0.0, 0.0653], ["N", 0.1667, 0.3333, 0.0653], ["N", 0.3333, 0.6667, 0.0653], ["N", 0.3333, 0.1667, 0.0653], ["N", 0.5, 0.5, 0.0653], ["N", 0.6667, 0.8333, 0.0653], ["N", 0.5, 0.0, 0.0653], ["N", 0.6667, 0.3333, 0.0653], ["N", 0.8333, 0.6667, 0.0653], ["N", 0.8333, 0.1667, 0.0653], ["Ga", 0.0, 0.5, 0.1047], ["Ga", 0.1667, 0.8333, 0.1047], ["Ga", 0.0, 0.0, 0.1047], ["Ga", 0.1667, 0.3333, 0.1047], ["Ga", 0.3333, 0.6667, 0.1047], ["Ga", 0.3333, 0.1667, 0.1047], ["Ga", 0.5, 0.5, 0.1047], ["Ga", 0.6667, 0.8333, 0.1047], ["Ga", 0.5, 0.0, 0.1047], ["Ga", 0.6667, 0.3333, 0.1047], ["Ga", 0.8333, 0.6667, 0.1047], ["Ga", 0.8333, 0.1667, 0.1047], ["N", 0.1667, 0.6667, 0.1176], ["N", 0.3333, 1.0, 0.1176], ["N", 0.1667, 0.1667, 0.1176], ["N", 0.3333, 0.5, 0.1176], ["N", 0.5, 0.8333, 0.1176], ["N", 0.5, 0.3333, 0.1176], ["N", 0.6667, 0.6667, 0.1176], ["N", 0.8333, 1.0, 0.1176], ["N", 0.6667, 0.1667, 0.1176], ["N", 0.8333, 0.5, 0.1176], ["N", 0.0, 0.8333, 0.1176], ["N", 1.0, 0.3333, 0.1176], ["Ga", 0.1667, 0.6667, 0.1571], ["Ga", 0.3333, 1.0, 0.1571], ["Ga", 0.1667, 0.1667, 0.1571], ["Ga", 0.3333, 0.5, 0.1571], ["Ga", 0.5, 0.8333, 0.1571], ["Ga", 0.5, 0.3333, 0.1571], ["Ga", 0.6667, 0.6667, 0.1571], ["Ga", 0.8333, 1.0, 0.1571], ["Ga", 0.6667, 0.1667, 0.1571], ["Ga", 0.8333, 0.5, 0.1571], ["Ga", 0.0, 0.8333, 0.1571], ["Ga", 1.0, 0.3333, 0.1571], ["N", 0.0, 0.5, 0.17], ["N", 0.1667, 0.8333, 0.17], ["N", 0.0, 0.0, 0.17], ["N", 0.1667, 0.3333, 0.17], ["N", 0.3333, 0.6667, 0.17], ["N", 0.3333, 0.1667, 0.17], ["N", 0.5, 0.5, 0.17], ["N", 0.6667, 0.8333, 0.17], ["N", 0.5, 0.0, 0.17], ["N", 0.6667, 0.3333, 0.17], ["N", 0.8333, 0.6667, 0.17], ["N", 0.8333, 0.1667, 0.17], ["Ga", 0.0, 0.5, 0.2094], ["Ga", 0.1667, 0.8333, 0.2094], ["Ga", 0.0, 0.0, 0.2094], ["Ga", 0.1667, 0.3333, 0.2094], ["Ga", 0.3333, 0.6667, 0.2094], ["Ga", 0.3333, 0.1667, 0.2094], ["Ga", 0.5, 0.5, 0.2094], ["Ga", 0.6667, 0.8333, 0.2094], ["Ga", 0.5, 0.0, 0.2094], ["Ga", 0.6667, 0.3333, 0.2094], ["Ga", 0.8333, 0.6667, 0.2094], ["Ga", 0.8333, 0.1667, 0.2094], ["N", 0.1667, 0.6667, 0.2223], ["N", 0.3333, 1.0, 0.2223], ["N", 0.1667, 0.1667, 0.2223], ["N", 0.3333, 0.5, 0.2223], ["N", 0.5, 0.8333, 0.2223], ["N", 0.5, 0.3333, 0.2223], ["N", 0.6667, 0.6667, 0.2223], ["N", 0.8333, 1.0, 0.2223], ["N", 0.6667, 0.1667, 0.2223], ["N", 0.8333, 0.5, 0.2223], ["N", 0.0, 0.8333, 0.2223], ["N", 1.0, 0.3333, 0.2223], ["H", 0.3333, 1.0, 0.2429], ["H", 0.1667, 0.1667, 0.2429], ["H", 0.3333, 0.5, 0.2429], ["H", 0.5, 0.8333, 0.2429], ["H", 0.6667, 0.6667, 0.2429], ["H", 0.6667, 0.1667, 0.2429], ["H", 0.8333, 0.5, 0.2429], ["H", 0.0, 0.8333, 0.2429], ["H", 1.0, 0.3333, 0.2429], ["O", 0.9807, 0.9971, 0.8739], ["O", 0.7998, 0.1325, 0.767], ["B", 0.9061, 0.6253, 0.8594], ["B", 0.4299, 0.5981, 0.6156], ["B", 0.1536, 0.2047, 0.7381], ["O", 0.8812, 0.5127, 0.6678], ["O", 0.8274, 0.959, 0.6427], ["B", 0.3864, 0.8105, 0.6123], ["O", 0.7105, 0.7028, 0.8624], ["B", 0.2149, 0.7371, 0.718], ["B", 0.4323, 0.9689, 0.8398], ["O", 0.9307, 0.1163, 0.8389], ["Mg", 0.0567, 0.8968, 0.8479], ["O", 0.9793, 0.4657, 0.6026], ["B", 0.9886, 0.1944, 0.9085], ["O", 0.4807, 0.6959, 0.9275], ["O", 0.25, 0.6459, 0.8008], ["O", 0.5343, 0.4715, 0.9629], ["O", 0.8821, 0.6863, 0.7881], ["B", 0.1466, 0.3744, 0.9397], ["O", 0.8709, 0.9638, 0.7601], ["B", 0.0958, 0.2899, 0.7822], ["B", 0.77, 0.2325, 0.7772], ["B", 0.8948, 0.3345, 0.6134], ["O", 0.853, 0.6748, 0.9628], ["O", 0.91, 0.5848, 0.7482], ["B", 0.6413, 0.5938, 0.8444], ["O", 0.5049, 0.0998, 0.8298], ["B", 0.8326, 0.6535, 0.8127], ["O", 0.1249, 0.4013, 0.7972], ["O", 0.5241, 0.5629, 0.6029], ["O", 0.9821, 0.4823, 0.9636], ["O", 0.8177, 0.4947, 0.8665], ["B", 0.2923, 0.3989, 0.7052], ["O", 0.5306, 0.3074, 0.9269], ["O", 0.1409, 0.8187, 0.6015], ["O", 0.36, 0.8441, 0.8275], ["Mg", 0.8637, 0.6498, 0.6458], ["O", 0.3721, 0.5124, 0.7207], ["O", 0.7808, 0.377, 0.9362], ["O", 0.2211, 0.3456, 0.6009], ["B", 0.5973, 0.4329, 0.6979], ["O", 0.3308, 0.6591, 0.9644], ["B", 0.9826, 0.949, 0.7508], ["Mg", 0.3635, 0.1866, 0.6645], ["O", 0.7128, 0.5255, 0.7069], ["O", 0.6369, 0.3104, 0.6021], ["B", 0.8789, 0.0774, 0.7714], ["O", 0.3973, 0.0992, 0.9007], ["O", 0.9887, 0.7336, 0.8772], ["B", 0.8894, 0.9439, 0.6647], ["O", 0.0834, 0.779, 0.6467], ["O", 0.7053, 0.8628, 0.6023], ["B", 0.2824, 0.2802, 0.6132], ["O", 0.286, 0.775, 0.6313], ["O", 0.0382, 0.318, 0.9205], ["B", 0.597, 0.0272, 0.9441], ["B", 0.1523, 0.5321, 0.7868], ["B", 0.914, 0.3079, 0.7099], ["O", 0.6244, 0.943, 0.9268], ["O", 0.8448, 0.3232, 0.639], ["O", 0.542, 0.977, 0.9679], ["O", 0.2217, 0.2642, 0.7151], ["O", 0.9142, 0.1666, 0.8843], ["B", 0.3444, 0.0209, 0.8767], ["Mg", 0.9154, 0.5771, 0.7064], ["O", 0.1072, 0.7902, 0.9637], ["O", 0.2668, 0.4868, 0.9299], ["B", 0.9395, 0.0918, 0.8654], ["O", 0.1932, 0.0166, 0.6642], ["O", 0.5198, 0.1908, 0.6453], ["B", 0.0019, 0.7674, 0.9045], ["O", 0.714, 0.3273, 0.8309], ["B", 0.641, 0.2762, 0.9399], ["B", 0.6871, 0.6784, 0.8901], ["B", 0.8724, 0.3893, 0.6632], ["O", 0.2687, 0.8209, 0.7414], ["B", 0.5028, 0.4433, 0.8793], ["B", 0.6261, 0.2027, 0.8183], ["B", 0.3357, 0.7874, 0.8016], ["O", 0.518, 0.9367, 0.7391], ["O", 0.8395, 0.3673, 0.7715], ["O", 0.4058, 0.8719, 0.7809], ["B", 0.3239, 0.4303, 0.6534], ["O", 0.6951, 0.6028, 0.8193], ["O", 0.3504, 0.2274, 0.9642], ["B", 0.3567, 0.6112, 0.9416], ["O", 0.4, 0.6912, 0.6015], ["B", 0.7319, 0.3527, 0.8584], ["B", 0.3943, 0.8725, 0.753], ["B", 0.8683, 0.3633, 0.9543], ["B", 0.5806, 0.8933, 0.7208], ["O", 0.675, 0.2574, 0.8772], ["B", 0.9436, 0.4711, 0.7538], ["O", 0.6571, 0.7979, 0.9605], ["O", 0.0519, 0.9053, 0.9109], ["O", 0.6088, 0.1398, 0.9308], ["O", 0.3229, 0.1937, 0.6025], ["O", 0.8251, 0.2312, 0.9647], ["B", 0.0124, 0.9943, 0.9014], ["O", 0.0233, 0.9831, 0.8173], ["O", 0.2383, 0.9984, 0.8623], ["Mg", 0.6798, 0.6347, 0.9412], ["O", 0.3751, 0.5552, 0.64], ["O", 0.3172, 0.3144, 0.6409], ["O", 0.479, 0.3366, 0.6902], ["O", 0.1305, 0.3132, 0.9636], ["O", 0.0822, 0.5388, 0.7656], ["B", 0.8322, 0.938, 0.615], ["O", 0.2831, 0.6622, 0.7112], ["O", 0.9766, 0.6755, 0.9241], ["O", 0.9036, 0.0157, 0.688], ["B", 0.3939, 0.646, 0.7159], ["O", 0.101, 0.0648, 0.7423], ["O", 0.9679, 0.8208, 0.7486], ["B", 0.1739, 0.7938, 0.626], ["O", 0.9305, 0.6833, 0.8336], ["O", 0.8829, 0.3079, 0.6835], ["O", 0.0192, 0.0955, 0.918], ["O", 0.53, 0.7537, 0.7162], ["O", 0.7771, 0.6299, 0.6025], ["O", 0.8506, 0.2096, 0.6007], ["O", 0.656, 0.1733, 0.7938], ["O", 0.41, 0.3094, 0.8869], ["O", 0.6969, 0.991, 0.7079], ["B", 0.0858, 0.8946, 0.6596], ["O", 0.9397, 0.4186, 0.7261], ["B", 0.8367, 0.0647, 0.7036], ["B", 0.9845, 0.075, 0.8179], ["O", 0.5911, 0.2831, 0.9673], ["B", 0.9195, 0.6953, 0.7616], ["O", 0.9417, 0.8511, 0.6642], ["O", 0.7596, 0.7643, 0.9096], ["O", 0.4586, 0.9343, 0.6008], ["O", 0.9901, 0.1512, 0.7924], ["Mg", 0.5964, 0.0827, 0.8932], ["B", 0.9834, 0.7121, 0.9514], ["B", 0.6588, 0.5971, 0.6174], ["O", 0.6611, 0.5904, 0.6436], ["O", 0.5819, 0.5431, 0.898], ["O", 0.2746, 0.4181, 0.6785], ["O", 0.5231, 0.474, 0.8523], ["B", 0.5885, 0.8138, 0.9387], ["O", 0.9164, 0.1895, 0.7179], ["O", 0.433, 0.9658, 0.8689], ["B", 0.5789, 0.2467, 0.6238], ["B", 0.4855, 0.3248, 0.9574], ["B", 0.4433, 0.2375, 0.9048], ["O", 0.1057, 0.7222, 0.7052], ["O", 0.96, 0.9881, 0.603], ["O", 0.149, 0.2922, 0.758]]}, "definitions": "The barrier for holes is the channel's valence edge less the insulator's, and that for electrons is the insulator's conduction edge less the channel's. By our own rule, the glass's valence edge passes over one filled level for every 20 anions, which in oxides usually puts it 0.2 to 0.7 eV under the highest, and with nitrogen can put it further. Its conduction edge passes over up to as many empty levels that are spread over fewer than ten atoms.", "run_times": ["r²SCAN and HSE06 on the channel's crystal (4 atoms): 11 s on 16 vCPUs (Intel Xeon).", "melt, quench and vibrations of the glass with PET-MAD, 6 runs (130 atoms): 1,581 to 2,892 s each on 4 vCPUs (AMD EPYC, Intel Xeon).", "r²SCAN relaxation of the glass in the DFT code, 6 runs (130 atoms): 589 to 1,254 s each on 16 vCPUs (Intel Xeon).", "levels of the glass in the DFT code, once with HSE06 and twice with dielectric-dependent PBE0, 6 runs (130 atoms): 321 to 657 s each on 16 vCPUs (Intel Xeon).", "melt and quench of the insulator on the channel with PET-MAD, 10 runs (319 atoms): 983 to 3,381 s each on 16 vCPUs (AMD EPYC, Intel Xeon).", "r²SCAN relaxation of the stack in the DFT code, 10 runs (409 atoms): 457 to 1,528 s each on 16 vCPUs (Intel Xeon)."]}